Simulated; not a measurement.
{"formula": "BaSr3Sn4O12", "space_group": "Pm", "property": "Bader charges", "method": {"name": "r²SCAN, with Bader's analysis of the density", "program": "our DFT code", "known_error": "In our tests on over 100 crystals, our DFT code's and VASP's mean charges of an element differed by 0.01 e in the median, and by about 0.3 e at most, in perchlorates, where our DFT code's match a calculation with all the electrons."}, "notes": ["A Bader charge is not an oxidation state: in a salt it's usually smaller, and in an alloy it also counts how the atoms share the space.", "Our own script averages the atoms' charges, and gives any maximum of the density on a bond between two like atoms of a non-metal or metalloid to those atoms.", "The values leave out spin–orbit coupling.", "The remaining notes are on the crystal's structure and ground state.", "The gap of an oxide of Zn, Cd, In or tetravalent Sn in r²SCAN is often half the real one."], "structure": {"cell": {"a": 5.768, "b": 8.126, "c": 5.757, "beta": 89.8}, "sites": [["Ba", "1a", 0.0054, 0, 0.0071], ["Sr", "1a", 0.4963, 0, 0.5182], ["Sr", "1b", -0.0022, 0.5, 0.9775], ["Sr", "1b", 0.5023, 0.5, 0.4823], ["Sn", "2c", 0.5017, 0.2524, 0.9992], ["Sn", "2c", 1.0019, 0.252, 0.4964], ["O", "1a", 0.544, 0, 0.9779], ["O", "1a", 0.9403, 0, 0.5023], ["O", "1b", 0.0625, 0.5, 0.4958], ["O", "1b", 0.4382, 0.5, 0.0192], ["O", "2c", 0.2341, 0.232, 0.7658], ["O", "2c", 0.2809, 0.2168, 0.2769], ["O", "2c", 0.7312, 0.2866, 0.7273], ["O", "2c", 0.7754, 0.2822, 0.2247]], "relaxed_in": "r²SCAN", "starting_structure": "a calculated one from the Materials Project"}, "values": {"mean_charges_e": {"Ba": 1.57, "Sr": 1.63, "Sn": 2.59, "O": -1.4}, "mean_basin_volumes_Å3": {"Ba": 21.0, "Sr": 16.3, "Sn": 9.5, "O": 13.5}}, "ground_state": {"method": "r²SCAN", "program": "our DFT code", "energy_above_hull_meV_per_atom": 10, "magnetic_order": "none"}, "run_times": {"this_property": ["Our DFT code, r²SCAN single point with Bader charges (20 atoms, 150 k-points): 23 s on 16 vCPUs (AMD EPYC)."]}}